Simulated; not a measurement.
{"series": "Loss of X from SiH3X as a radical, in the gas", "what_changes": "the ligand X", "about": "These values are gathered from the members' own records, and the series may have further members that aren't given here. A pair of members is compared in the methods that have both. The methods disagree on it if two put it in opposite orders, each by more than any stated margin, and it's otherwise too close to tell if one is within that margin. Signs are counted likewise. A percentage is null where the mean size is within the margin. Agreement between methods doesn't show that they're right.", "quantities": [{"quantity": "the reaction's enthalpy at 298 K, in kJ/mol", "methods_and_checks": ["Single points, in Gaussian bases, on PBE0-D3(BJ) structures, with shared vibrational and spin–orbit terms. CCSD(T) is in a triple-zeta basis, with MP2's correction to quadruple zeta. A member may never have been made. The check that follows covers only the members that are marked as within it. On 36 measured main-group bond enthalpies (nearly all to H, halogens or alkyls, and none of them to Ga or In), ωB97M-V is off by a mean of 10 kJ/mol (3.1%), and passes the marks that were set beforehand."], "members": [{"member": "SiCpH3 (X = Cp)", "ωB97M-V": 300.6, "PBE0-D3(BJ)": 286.5, "r²SCAN-D4": 271.5, "ωB97M(2)": 304.5, "CCSD(T)": 297.5}, {"member": "Si(allyl)H3 (X = allyl, allyl)", "note": "The DFT code warned of allyl in CCSD(T) (reference not lowest), so that method's value is less sure.", "ωB97M-V": 304.7, "PBE0-D3(BJ)": 284.0, "r²SCAN-D4": 263.6, "ωB97M(2)": 307.0, "CCSD(T)": 298.2}, {"member": "SiH4 (X = H)", "note": "It's within the check.", "ωB97M-V": 386.8, "PBE0-D3(BJ)": 365.3, "r²SCAN-D4": 366.0, "ωB97M(2)": 386.2, "CCSD(T)": 383.6}, {"member": "SiH3Me (X = Me)", "note": "It's within the check.", "ωB97M-V": 377.2, "PBE0-D3(BJ)": 359.3, "r²SCAN-D4": 341.8, "ωB97M(2)": 376.8, "CCSD(T)": 366.8}, {"member": "SiH3Et (X = Et)", "note": "It's within the check.", "ωB97M-V": 357.7, "PBE0-D3(BJ)": 338.1, "r²SCAN-D4": 320.1, "ωB97M(2)": 359.1, "CCSD(T)": 350.8}, {"member": "SiH3(nPr) (X = nPr, propyl)", "note": "It's within the check.", "ωB97M-V": 360.2, "PBE0-D3(BJ)": 340.7, "r²SCAN-D4": 323.0, "ωB97M(2)": 361.8, "CCSD(T)": 353.5}, {"member": "SiH3(iPr) (X = iPr, isopropyl)", "note": "It's within the check.", "ωB97M-V": 342.9, "PBE0-D3(BJ)": 321.0, "r²SCAN-D4": 302.9, "ωB97M(2)": 345.9, "CCSD(T)": 338.8}, {"member": "SiH3(nBu) (X = nBu, butyl)", "note": "It's within the check.", "ωB97M-V": 360.5, "PBE0-D3(BJ)": 340.9, "r²SCAN-D4": 323.1, "ωB97M(2)": 362.1, "CCSD(T)": 353.9}, {"member": "SiH3(iBu) (X = iBu, isobutyl)", "note": "It's within the check.", "ωB97M-V": 361.0, "PBE0-D3(BJ)": 341.1, "r²SCAN-D4": 323.3, "ωB97M(2)": 361.7, "CCSD(T)": 353.4}, {"member": "SiH3(tBu) (X = tBu, tert-butyl)", "note": "It's within the check.", "ωB97M-V": 334.0, "PBE0-D3(BJ)": 308.5, "r²SCAN-D4": 290.9, "ωB97M(2)": 337.9, "CCSD(T)": 331.5}, {"member": "SiH3(CH2tBu) (X = CH2tBu, neopentyl)", "note": "It's within the check.", "ωB97M-V": 362.2, "PBE0-D3(BJ)": 342.1, "r²SCAN-D4": 323.8, "ωB97M(2)": 362.1, "CCSD(T)": 353.6}, {"member": "SiH3(CH2SiMe3) (X = CH2SiMe3, trimethylsilylmethyl)", "note": "It's within the check.", "ωB97M-V": 375.0, "PBE0-D3(BJ)": 357.4, "r²SCAN-D4": 339.0, "ωB97M(2)": 375.0, "CCSD(T)": 365.9}, {"member": "SiH3(CH2Ph) (X = CH2Ph, benzyl)", "note": "It's within the check.", "ωB97M-V": 319.5, "PBE0-D3(BJ)": 299.3, "r²SCAN-D4": 280.0, "ωB97M(2)": 321.6, "CCSD(T)": 312.0}, {"member": "SiH3(CF3) (X = CF3, trifluoromethyl)", "note": "It's within the check.", "ωB97M-V": 364.5, "PBE0-D3(BJ)": 333.7, "r²SCAN-D4": 323.9, "ωB97M(2)": 360.4, "CCSD(T)": 354.3}, {"member": "SiH3(vinyl) (X = vinyl, vinyl)", "ωB97M-V": 406.0, "PBE0-D3(BJ)": 386.9, "r²SCAN-D4": 369.3, "ωB97M(2)": 407.4, "CCSD(T)": 398.5}, {"member": "SiH3Ph (X = Ph)", "ωB97M-V": 413.2, "PBE0-D3(BJ)": 392.5, "r²SCAN-D4": 373.2, "ωB97M(2)": 414.7, "CCSD(T)": 405.2}, {"member": "SiH3(SiH3) (X = SiH3, silyl)", "note": "It's within the check.", "ωB97M-V": 323.8, "PBE0-D3(BJ)": 311.1, "r²SCAN-D4": 297.2, "ωB97M(2)": 321.1, "CCSD(T)": 317.1}, {"member": "SiH3(SiMe3) (X = SiMe3, trimethylsilyl)", "note": "It's within the check.", "ωB97M-V": 333.3, "PBE0-D3(BJ)": 317.0, "r²SCAN-D4": 303.3, "ωB97M(2)": 329.4, "CCSD(T)": 325.8}, {"member": "SiH3(SiCl3) (X = SiCl3, trichlorosilyl)", "note": "It's within the check.", "ωB97M-V": 328.2, "PBE0-D3(BJ)": 312.6, "r²SCAN-D4": 296.7, "ωB97M(2)": 326.7, "CCSD(T)": 323.6}, {"member": "SiH3(GeH3) (X = GeH3, germyl)", "note": "It's within the check.", "ωB97M-V": 303.9, "PBE0-D3(BJ)": 298.4, "r²SCAN-D4": 287.0, "ωB97M(2)": 308.2, "CCSD(T)": 305.6}, {"member": "SiH3F (X = F)", "note": "It's within the check.", "ωB97M-V": 627.4, "PBE0-D3(BJ)": 600.8, "r²SCAN-D4": 608.0, "ωB97M(2)": 624.8, "CCSD(T)": 626.1}, {"member": "SiH3Cl (X = Cl)", "note": "It's within the check.", "ωB97M-V": 460.5, "PBE0-D3(BJ)": 444.8, "r²SCAN-D4": 442.6, "ωB97M(2)": 455.4, "CCSD(T)": 447.8}, {"member": "SiH3Br (X = Br)", "note": "It's within the check.", "ωB97M-V": 381.1, "PBE0-D3(BJ)": 376.2, "r²SCAN-D4": 373.8, "ωB97M(2)": 386.4, "CCSD(T)": 381.0}, {"member": "SiH3I (X = I)", "note": "It's within the check.", "ωB97M-V": 300.9, "PBE0-D3(BJ)": 301.0, "r²SCAN-D4": 293.3, "ωB97M(2)": 308.7, "CCSD(T)": 303.2}, {"member": "SiH3(NCO) (X = NCO, isocyanato)", "ωB97M-V": 485.8, "PBE0-D3(BJ)": 472.4, "r²SCAN-D4": 461.4, "ωB97M(2)": 488.5, "CCSD(T)": 479.8}, {"member": "SiH3(NH2) (X = NH2, amido)", "ωB97M-V": 433.3, "PBE0-D3(BJ)": 411.3, "r²SCAN-D4": 399.6, "ωB97M(2)": 433.6, "CCSD(T)": 424.5}, {"member": "SiH3(NHMe) (X = NHMe, methylamido)", "ωB97M-V": 402.6, "PBE0-D3(BJ)": 379.7, "r²SCAN-D4": 365.6, "ωB97M(2)": 404.7, "CCSD(T)": 398.0}, {"member": "SiH3(NHEt) (X = NHEt, ethylamido)", "ωB97M-V": 403.0, "PBE0-D3(BJ)": 380.4, "r²SCAN-D4": 366.5, "ωB97M(2)": 405.5, "CCSD(T)": 399.3}, {"member": "SiH3(NHiPr) (X = NHiPr, isopropylamido)", "ωB97M-V": 407.3, "PBE0-D3(BJ)": 384.6, "r²SCAN-D4": 370.8, "ωB97M(2)": 409.3, "CCSD(T)": 402.7}, {"member": "SiH3(NHtBu) (X = NHtBu, tert-butylamido)", "ωB97M-V": 407.6, "PBE0-D3(BJ)": 384.0, "r²SCAN-D4": 370.1, "ωB97M(2)": 408.5, "CCSD(T)": 401.4}, {"member": "SiH3(NMe2) (X = NMe2, dimethylamido)", "ωB97M-V": 377.5, "PBE0-D3(BJ)": 354.1, "r²SCAN-D4": 338.4, "ωB97M(2)": 380.8, "CCSD(T)": 375.2}, {"member": "SiH3(NEtMe) (X = NEtMe, ethylmethylamido)", "ωB97M-V": 374.5, "PBE0-D3(BJ)": 351.4, "r²SCAN-D4": 335.3, "ωB97M(2)": 377.7, "CCSD(T)": 372.8}, {"member": "SiH3(NEt2) (X = NEt2, diethylamido)", "ωB97M-V": 370.6, "PBE0-D3(BJ)": 347.7, "r²SCAN-D4": 331.2, "ωB97M(2)": 373.8, "CCSD(T)": 369.5}, {"member": "SiH3(NiPr2) (X = NiPr2, diisopropylamido)", "ωB97M-V": 371.4, "PBE0-D3(BJ)": 347.4, "r²SCAN-D4": 330.0, "ωB97M(2)": 371.8, "CCSD(T)": 366.0}, {"member": "SiH3(NsBu2) (X = NsBu2, di-sec-butylamido)", "ωB97M-V": 366.9, "PBE0-D3(BJ)": 343.2, "r²SCAN-D4": 324.6, "ωB97M(2)": 367.1, "CCSD(T)": 361.4}, {"member": "SiH3(NC4H8) (X = NC4H8, pyrrolidino)", "ωB97M-V": 371.7, "PBE0-D3(BJ)": 347.6, "r²SCAN-D4": 331.6, "ωB97M(2)": 375.2, "CCSD(T)": 369.4}, {"member": "SiH3(NSi2H6) (X = NSi2H6, disilylamido)", "ωB97M-V": 458.8, "PBE0-D3(BJ)": 435.5, "r²SCAN-D4": 419.6, "ωB97M(2)": 463.2, "CCSD(T)": 458.7}, {"member": "SiH3(hmds) (X = hmds, bis(trimethylsilyl)amido)", "ωB97M-V": 454.3, "PBE0-D3(BJ)": 430.7, "r²SCAN-D4": 413.1, "ωB97M(2)": 455.3, "CCSD(T)": 450.7}, {"member": "SiH3(OH) (X = OH, hydroxo)", "ωB97M-V": 514.6, "PBE0-D3(BJ)": 490.3, "r²SCAN-D4": 488.3, "ωB97M(2)": 515.6, "CCSD(T)": 511.7}, {"member": "SiH3(OMe) (X = OMe, methoxo)", "ωB97M-V": 456.8, "PBE0-D3(BJ)": 428.9, "r²SCAN-D4": 422.6, "ωB97M(2)": 461.2, "CCSD(T)": 461.5}, {"member": "SiH3(OEt) (X = OEt, ethoxo)", "ωB97M-V": 457.7, "PBE0-D3(BJ)": 429.6, "r²SCAN-D4": 423.4, "ωB97M(2)": 462.9, "CCSD(T)": 463.6}, {"member": "SiH3(OiPr) (X = OiPr, isopropoxo)", "ωB97M-V": 465.0, "PBE0-D3(BJ)": 437.3, "r²SCAN-D4": 430.3, "ωB97M(2)": 468.6, "CCSD(T)": 468.3}, {"member": "SiH3(OtBu) (X = OtBu, tert-butoxo)", "ωB97M-V": 464.3, "PBE0-D3(BJ)": 436.1, "r²SCAN-D4": 429.2, "ωB97M(2)": 466.6, "CCSD(T)": 466.5}, {"member": "SiH3(OCH2CF3) (X = OCH2CF3, 2,2,2-trifluoroethoxo)", "ωB97M-V": 464.2, "PBE0-D3(BJ)": 435.2, "r²SCAN-D4": 428.9, "ωB97M(2)": 467.7, "CCSD(T)": 468.1}, {"member": "SiH3(OPh) (X = OPh, phenoxo)", "ωB97M-V": 390.0, "PBE0-D3(BJ)": 366.2, "r²SCAN-D4": 356.4, "ωB97M(2)": 391.9, "CCSD(T)": 387.2}, {"member": "SiH3(OSiH3) (X = OSiH3, siloxo)", "ωB97M-V": 532.6, "PBE0-D3(BJ)": 505.8, "r²SCAN-D4": 499.2, "ωB97M(2)": 536.4, "CCSD(T)": 537.5}, {"member": "SiH3(OSiMe3) (X = OSiMe3, trimethylsiloxo)", "ωB97M-V": 535.4, "PBE0-D3(BJ)": 508.5, "r²SCAN-D4": 500.9, "ωB97M(2)": 538.1, "CCSD(T)": 539.4}, {"member": "SiH3(SH) (X = SH, sulfanyl)", "ωB97M-V": 371.7, "PBE0-D3(BJ)": 359.3, "r²SCAN-D4": 351.3, "ωB97M(2)": 369.5, "CCSD(T)": 361.5}, {"member": "SiH3(SMe) (X = SMe, methanethiolato)", "ωB97M-V": 353.1, "PBE0-D3(BJ)": 339.5, "r²SCAN-D4": 330.7, "ωB97M(2)": 352.3, "CCSD(T)": 345.7}, {"member": "SiH3(StBu) (X = StBu, tert-butanethiolato)", "ωB97M-V": 357.7, "PBE0-D3(BJ)": 344.2, "r²SCAN-D4": 335.0, "ωB97M(2)": 355.8, "CCSD(T)": 349.2}, {"member": "SiH3(OAc) (X = OAc, acetato)", "note": "The DFT code warned of OAc in CCSD(T) (other roots, reference not lowest), so that method's value is less sure.", "ωB97M-V": 485.2, "PBE0-D3(BJ)": 446.7, "r²SCAN-D4": 427.0, "ωB97M(2)": 479.5, "CCSD(T)": 478.5}, {"member": "SiH3(hfac) (X = hfac, hexafluoroacetylacetonato)", "ωB97M-V": 408.9, "PBE0-D3(BJ)": 386.6, "r²SCAN-D4": 378.2, "ωB97M(2)": 408.6, "CCSD(T)": 404.7}, {"member": "SiH3(Me-amd) (X = Me-amd, N,N'-dimethylacetamidinato)", "note": "The DFT code warned of Me-amd in CCSD(T) (reference not lowest), so that method's value is less sure.", "ωB97M-V": 387.7, "PBE0-D3(BJ)": 365.5, "r²SCAN-D4": 348.9, "ωB97M(2)": 390.6, "CCSD(T)": 382.6}, {"member": "SiH3(iPr-amd) (X = iPr-amd, N,N'-diisopropylacetamidinato)", "ωB97M-V": 385.7, "PBE0-D3(BJ)": 365.1, "r²SCAN-D4": 346.5, "ωB97M(2)": 386.5, "CCSD(T)": 378.8}, {"member": "SiH3(dmae) (X = dmae, 2-dimethylaminoethoxo)", "ωB97M-V": 465.3, "PBE0-D3(BJ)": 427.8, "r²SCAN-D4": 406.3, "ωB97M(2)": 466.4, "CCSD(T)": 469.9}, {"member": "SiH3(dmp) (X = dmp, 3-dimethylaminopropyl)", "ωB97M-V": 368.1, "PBE0-D3(BJ)": 347.8, "r²SCAN-D4": 328.2, "ωB97M(2)": 368.0, "CCSD(T)": 359.4}], "agreement": {"margin": 4.0, "all methods": {"on_each_member's_sign": {"agree": 56, "disagree": 0}, "on_each_pair's_order": {"agree": 1365, "disagree": 57, "too_close_to_tell": 118}}, "PBE0-D3(BJ) against ωB97M-V": {"on_each_member's_sign": {"agree": 56, "disagree": 0}, "on_each_pair's_order": {"agree": 1409, "disagree": 13, "too_close_to_tell": 118}, "mean_difference": -21.2, "mean_absolute_difference_as_percent_of_the_mean_size": 5.3, "mean_absolute_difference_in_changes_between_members_as_percent_of_their_mean_size": 10.1}, "r²SCAN-D4 against ωB97M-V": {"on_each_member's_sign": {"agree": 56, "disagree": 0}, "on_each_pair's_order": {"agree": 1385, "disagree": 35, "too_close_to_tell": 120}, "mean_difference": -34.1, "mean_absolute_difference_as_percent_of_the_mean_size": 8.5, "mean_absolute_difference_in_changes_between_members_as_percent_of_their_mean_size": 13.9}, "ωB97M(2) against ωB97M-V": {"on_each_member's_sign": {"agree": 56, "disagree": 0}, "on_each_pair's_order": {"agree": 1434, "disagree": 0, "too_close_to_tell": 106}, "mean_difference": 1.28, "mean_absolute_difference_as_percent_of_the_mean_size": 0.6, "mean_absolute_difference_in_changes_between_members_as_percent_of_their_mean_size": 4.1}, "CCSD(T) against ωB97M-V": {"on_each_member's_sign": {"agree": 56, "disagree": 0}, "on_each_pair's_order": {"agree": 1434, "disagree": 0, "too_close_to_tell": 106}, "mean_difference": -3.99, "mean_absolute_difference_as_percent_of_the_mean_size": 1.3, "mean_absolute_difference_in_changes_between_members_as_percent_of_their_mean_size": 7.1}}}, {"quantity": "the length of the bond that breaks, in Å", "methods_and_checks": ["Relaxed in PBE0-D3(BJ), in the DFT code. On 33 measured gas-phase bond lengths, PBE0-D3(BJ) is off by a mean of 0.009 Å (0.5%), and passes the marks that were set beforehand."], "members": [{"member": "SiH4 (X = H)", "PBE0-D3(BJ)": 1.484}, {"member": "SiH3Me (X = Me)", "PBE0-D3(BJ)": 1.87}, {"member": "SiH3Et (X = Et)", "PBE0-D3(BJ)": 1.876}, {"member": "SiH3(nPr) (X = nPr, propyl)", "PBE0-D3(BJ)": 1.875}, {"member": "SiH3(iPr) (X = iPr, isopropyl)", "PBE0-D3(BJ)": 1.883}, {"member": "SiH3(nBu) (X = nBu, butyl)", "PBE0-D3(BJ)": 1.875}, {"member": "SiH3(iBu) (X = iBu, isobutyl)", "PBE0-D3(BJ)": 1.878}, {"member": "SiH3(tBu) (X = tBu, tert-butyl)", "PBE0-D3(BJ)": 1.891}, {"member": "SiH3(CH2tBu) (X = CH2tBu, neopentyl)", "PBE0-D3(BJ)": 1.881}, {"member": "SiH3(CH2SiMe3) (X = CH2SiMe3, trimethylsilylmethyl)", "PBE0-D3(BJ)": 1.866}, {"member": "SiH3(CH2Ph) (X = CH2Ph, benzyl)", "PBE0-D3(BJ)": 1.885}, {"member": "SiH3(CF3) (X = CF3, trifluoromethyl)", "PBE0-D3(BJ)": 1.933}, {"member": "SiH3(vinyl) (X = vinyl, vinyl)", "PBE0-D3(BJ)": 1.859}, {"member": "SiH3Ph (X = Ph)", "PBE0-D3(BJ)": 1.867}, {"member": "SiH3(SiH3) (X = SiH3, silyl)", "PBE0-D3(BJ)": 2.338}, {"member": "SiH3(SiMe3) (X = SiMe3, trimethylsilyl)", "PBE0-D3(BJ)": 2.347}, {"member": "SiH3(SiCl3) (X = SiCl3, trichlorosilyl)", "PBE0-D3(BJ)": 2.329}, {"member": "SiH3(GeH3) (X = GeH3, germyl)", "PBE0-D3(BJ)": 2.37}, {"member": "SiH3F (X = F)", "PBE0-D3(BJ)": 1.601}, {"member": "SiH3Cl (X = Cl)", "PBE0-D3(BJ)": 2.055}, {"member": "SiH3Br (X = Br)", "PBE0-D3(BJ)": 2.217}, {"member": "SiH3I (X = I)", "PBE0-D3(BJ)": 2.44}, {"member": "SiH3(NCO) (X = NCO, isocyanato)", "PBE0-D3(BJ)": 1.706}, {"member": "SiH3(NH2) (X = NH2, amido)", "PBE0-D3(BJ)": 1.721}, {"member": "SiH3(NHMe) (X = NHMe, methylamido)", "PBE0-D3(BJ)": 1.716}, {"member": "SiH3(NHEt) (X = NHEt, ethylamido)", "PBE0-D3(BJ)": 1.715}, {"member": "SiH3(NHiPr) (X = NHiPr, isopropylamido)", "PBE0-D3(BJ)": 1.714}, {"member": "SiH3(NHtBu) (X = NHtBu, tert-butylamido)", "PBE0-D3(BJ)": 1.718}, {"member": "SiH3(NMe2) (X = NMe2, dimethylamido)", "PBE0-D3(BJ)": 1.717}, {"member": "SiH3(NEtMe) (X = NEtMe, ethylmethylamido)", "PBE0-D3(BJ)": 1.716}, {"member": "SiH3(NEt2) (X = NEt2, diethylamido)", "PBE0-D3(BJ)": 1.716}, {"member": "SiH3(NiPr2) (X = NiPr2, diisopropylamido)", "PBE0-D3(BJ)": 1.716}, {"member": "SiH3(NsBu2) (X = NsBu2, di-sec-butylamido)", "PBE0-D3(BJ)": 1.716}, {"member": "SiH3(NC4H8) (X = NC4H8, pyrrolidino)", "PBE0-D3(BJ)": 1.714}, {"member": "SiH3(NSi2H6) (X = NSi2H6, disilylamido)", "PBE0-D3(BJ)": 1.735}, {"member": "SiH3(hmds) (X = hmds, bis(trimethylsilyl)amido)", "PBE0-D3(BJ)": 1.73}, {"member": "SiH3(OH) (X = OH, hydroxo)", "PBE0-D3(BJ)": 1.649}, {"member": "SiH3(OMe) (X = OMe, methoxo)", "PBE0-D3(BJ)": 1.642}, {"member": "SiH3(OEt) (X = OEt, ethoxo)", "PBE0-D3(BJ)": 1.642}, {"member": "SiH3(OiPr) (X = OiPr, isopropoxo)", "PBE0-D3(BJ)": 1.64}, {"member": "SiH3(OtBu) (X = OtBu, tert-butoxo)", "PBE0-D3(BJ)": 1.638}, {"member": "SiH3(OCH2CF3) (X = OCH2CF3, 2,2,2-trifluoroethoxo)", "PBE0-D3(BJ)": 1.655}, {"member": "SiH3(OPh) (X = OPh, phenoxo)", "PBE0-D3(BJ)": 1.654}, {"member": "SiH3(OSiH3) (X = OSiH3, siloxo)", "PBE0-D3(BJ)": 1.635}, {"member": "SiH3(OSiMe3) (X = OSiMe3, trimethylsiloxo)", "PBE0-D3(BJ)": 1.627}, {"member": "SiH3(SH) (X = SH, sulfanyl)", "PBE0-D3(BJ)": 2.139}, {"member": "SiH3(SMe) (X = SMe, methanethiolato)", "PBE0-D3(BJ)": 2.125}, {"member": "SiH3(StBu) (X = StBu, tert-butanethiolato)", "PBE0-D3(BJ)": 2.125}]}]}